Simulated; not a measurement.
{"material": "amorphous Sc₀.₇Ta₀.₃O₁.₈ on Si", "family": "amorphous insulators on silicon, germanium and other cubic channels", "design": {"channel": "Si", "host": "Sc", "guest": "Ta", "share": 0.3, "nitrogen": 0}, "what": "one periodic stack of amorphous Sc₀.₇Ta₀.₃O₁.₈ and Si(001), with two interfaces", "formula": "Sc28Ta12O88Si88", "method": "A stack is periodic, with two abrupt interfaces on Si(001), and has no native oxide, interlayer, hydrogen or fixed charge. The insulator has just enough extra anions to take the electrons of the faces' cut bonds. The insulator was melted and quenched between the faces by the learned potential PET-MAD, with every mass set to 25 u, under restraints that keep the channel whole, its back bonds free of anions, the anions apart and the film unpolarised. Then r²SCAN relaxed it for up to about eight steps at one k-point, with the channel's inner planes held, and lined up the two sides by the potentials at their atoms. The insulator's edges are medians over 6 cells of the glass alone, which PET-MAD quenched and r²SCAN relaxed. They are from PBE0 with 1/ε∞ of exact exchange, in one snapshot of PET-MAD's zero-point and 300 K vibrations. The channel's edges are HSE06's at r²SCAN's lattice, with the valence edge raised as spin–orbit coupling raises r²SCAN's. The code is our DFT code, but for the channel's lattice and spin–orbit shift and the glass's ε∞, which are VASP's.", "check_against_measurements": {"summary": "This method failed its check, against internal photoemission from one group on 12 channels and photoemission from seven groups on silicon. Between channels, a change in the insulator's conduction edge over the channel's valence edge was 0.68 eV off (root mean square), where 0.5 was allowed and predicting no change gives 0.70. A change of insulator was 0.69 eV off for electrons, against 0.64, and 0.87 for holes, against 0.92. Without silica, both were about twice as far off as predicting no change. Against internal photoemission, the conduction edges of insulators other than silica lay 0.5 eV too low on silicon, on average, and 0.5 eV too high on germanium. Barriers for holes were 0.7 eV too high on average, and Al₂O₃'s and HfO₂'s on silicon 0.9 to 2.3 eV too high. Nine of the alloy channels weren't compared, SiGe among them. The channel's gap, which the barrier for electrons subtracts, is unchecked, as are the density, the permittivity and the bonds.", "properties": {}}, "caveats": ["The potential feels no long-range field, and it sets where the ions near the interface end up, and so the interface's dipole. Melting eight pairs again in r²SCAN moved their mean barriers by up to 0.7 eV, and the standard errors leave that out.", "A stack has a gap if r²SCAN gives it over 0.3 eV at its one k-point. The others are averaged in, and the mean is unsound if they are the majority.", "By our own rule, a cell is partly crystallised if its cations' strongest Bragg peak is over half a perfect crystal's. Glassy ones have 0.15 to 0.4 of it, and some lie between.", "The hybrid's gaps of these glasses can miss those of real films by about 2 eV either way. Silica's is 9.9 eV against a measured 8.9 (Afanas'ev and Stesmans, 2000)."], "against_photoemission": "This very pair wasn't compared. In the check's Sc₂O₃ on Si, the insulator's conduction edge over the channel's valence edge is 0.33 eV below one group's measured value, and the barrier for holes is 0.51 eV above what follows from that group's gap of the insulator. This design may miss by another amount.", "this_stack": {"electron_barrier_ev": 1.359, "hole_barrier_ev": 3.375, "r2scan_gap_at_one_k_point_ev": 1.286}, "mean_of_all_stacks": {"electron_barrier_ev": 1.297, "hole_barrier_ev": 3.435, "percent_with_a_gap": 100.0}, "partly_crystallised": false, "strongest_bragg_peak_of_the_cations": 0.328, "mean_atom_of_the_channel_faces": {"bonds_to_insulator_anions": 2.0, "bonds_to_insulator_cations": 0.0, "bonds_along_the_face": 0.0, "share_with_under_four_bonds": 0.0}, "largest_force_left_ev_angstrom": 0.113, "quench_ps": 13.8, "structure_from_learned_potential": {"lattice_angstrom": [[10.88, 0.0, 0.0], [0.0, 10.88, 0.0], [0.0, 0.0, 30.152]], "sites_fractional": [["Si", 0.0109, 0.0109, 0.4504], ["Si", 0.2226, 0.2177, 0.4549], ["Si", 0.0268, 0.5225, 0.4543], ["Si", 0.2243, 0.7341, 0.4463], ["Si", 0.5262, 0.0239, 0.4503], ["Si", 0.7335, 0.2309, 0.4518], ["Si", 0.5133, 0.5, 0.4582], ["Si", 0.7205, 0.7147, 0.4543], ["Si", 0.1254, 0.3712, 0.4097], ["Si", 0.3724, 0.1228, 0.4079], ["Si", 0.1167, 0.8735, 0.4029], ["Si", 0.3761, 0.6167, 0.4098], ["Si", 0.6221, 0.3715, 0.4077], ["Si", 0.8738, 0.1244, 0.4061], ["Si", 0.6247, 0.8679, 0.4085], ["Si", 0.8731, 0.6192, 0.4094], ["Si", 0.9987, 0.2515, 0.3619], ["Si", 0.2499, 0.998, 0.361], ["Si", 0.9915, 0.746, 0.3607], ["Si", 0.2509, 0.4958, 0.3628], ["Si", 0.4959, 0.2502, 0.3618], ["Si", 0.7499, 0.9952, 0.3619], ["Si", 0.4959, 0.747, 0.3626], ["Si", 0.7489, 0.4961, 0.3624], ["Si", 0.125, 0.125, 0.3157], ["Si", 0.375, 0.375, 0.3157], ["Si", 0.125, 0.625, 0.3157], ["Si", 0.375, 0.875, 0.3157], ["Si", 0.625, 0.125, 0.3157], ["Si", 0.875, 0.375, 0.3157], ["Si", 0.625, 0.625, 0.3157], ["Si", 0.875, 0.875, 0.3157], ["Si", 0.0, 0.0, 0.2706], ["Si", 0.25, 0.25, 0.2706], ["Si", 0.0, 0.5, 0.2706], ["Si", 0.25, 0.75, 0.2706], ["Si", 0.5, 0.0, 0.2706], ["Si", 0.75, 0.25, 0.2706], ["Si", 0.5, 0.5, 0.2706], ["Si", 0.75, 0.75, 0.2706], ["Si", 0.125, 0.375, 0.2255], ["Si", 0.375, 0.125, 0.2255], ["Si", 0.125, 0.875, 0.2255], ["Si", 0.375, 0.625, 0.2255], ["Si", 0.625, 0.375, 0.2255], ["Si", 0.875, 0.125, 0.2255], ["Si", 0.625, 0.875, 0.2255], ["Si", 0.875, 0.625, 0.2255], ["Si", 0.0, 0.25, 0.1804], ["Si", 0.25, 0.0, 0.1804], ["Si", 0.0, 0.75, 0.1804], ["Si", 0.25, 0.5, 0.1804], ["Si", 0.5, 0.25, 0.1804], ["Si", 0.75, 0.0, 0.1804], ["Si", 0.5, 0.75, 0.1804], ["Si", 0.75, 0.5, 0.1804], ["Si", 0.125, 0.125, 0.1353], ["Si", 0.375, 0.375, 0.1353], ["Si", 0.125, 0.625, 0.1353], ["Si", 0.375, 0.875, 0.1353], ["Si", 0.625, 0.125, 0.1353], ["Si", 0.875, 0.375, 0.1353], ["Si", 0.625, 0.625, 0.1353], ["Si", 0.875, 0.875, 0.1353], ["Si", 0.0027, 0.0034, 0.0878], ["Si", 0.2501, 0.2518, 0.0905], ["Si", 0.0004, 0.5009, 0.0879], ["Si", 0.2512, 0.7525, 0.0865], ["Si", 0.5027, 0.9988, 0.0896], ["Si", 0.7519, 0.2504, 0.0866], ["Si", 0.4981, 0.5017, 0.0894], ["Si", 0.7559, 0.7453, 0.0916], ["Si", 0.129, 0.3761, 0.0432], ["Si", 0.3824, 0.1337, 0.046], ["Si", 0.1353, 0.8885, 0.0395], ["Si", 0.3823, 0.6295, 0.0408], ["Si", 0.6235, 0.381, 0.0427], ["Si", 0.8838, 0.1296, 0.0394], ["Si", 0.6354, 0.8708, 0.048], ["Si", 0.8781, 0.6294, 0.0419], ["Si", 0.0319, 0.2389, 0.9924], ["Si", 0.2501, 0.0416, 0.9947], ["Si", 0.9842, 0.7828, 0.9984], ["Si", 0.2761, 0.4788, 0.9985], ["Si", 0.4817, 0.2733, 0.9965], ["Si", 0.7712, 0.9768, 0.0005], ["Si", 0.5323, 0.7399, 0.9976], ["Si", 0.7276, 0.5248, 0.9977], ["O", 0.5531, 0.0411, 0.8744], ["Sc", 0.52, 0.9949, 0.938], ["O", 0.4675, 0.9731, 0.4965], ["Ta", 0.6245, 0.2927, 0.7572], ["Ta", 0.4972, 0.0648, 0.8153], ["Sc", 0.8762, 0.3733, 0.5452], ["Sc", 0.3664, 0.6291, 0.5904], ["O", 0.5415, 0.5975, 0.6029], ["O", 0.409, 0.2167, 0.8575], ["O", 0.9468, 0.948, 0.4921], ["Ta", 0.6452, 0.9409, 0.6139], ["O", 0.261, 0.9036, 0.6447], ["O", 0.7045, 0.7955, 0.5862], ["O", 0.924, 0.3469, 0.8357], ["O", 0.0052, 0.4793, 0.5941], ["Sc", 0.8864, 0.1141, 0.6076], ["Sc", 0.3613, 0.0597, 0.6238], ["Ta", 0.8279, 0.1606, 0.8277], ["O", 0.9572, 0.4408, 0.6769], ["O", 0.3309, 0.0356, 0.9485], ["O", 0.9956, 0.299, 0.9457], ["O", 0.6346, 0.2095, 0.8185], ["O", 0.217, 0.5291, 0.9508], ["Sc", 0.8428, 0.5317, 0.6289], ["O", 0.2471, 0.9787, 0.5621], ["O", 0.4589, 0.7201, 0.5369], ["O", 0.7661, 0.2671, 0.5979], ["O", 0.0056, 0.1458, 0.8162], ["O", 0.798, 0.2935, 0.4938], ["O", 0.1761, 0.0625, 0.8719], ["Sc", 0.0924, 0.5897, 0.5516], ["O", 0.9792, 0.8816, 0.7392], ["O", 0.8784, 0.8802, 0.9828], ["Sc", 0.3288, 0.7751, 0.817], ["Sc", 0.6447, 0.6473, 0.5509], ["O", 0.6674, 0.2289, 0.6954], ["O", 0.4885, 0.3562, 0.6114], ["O", 0.7418, 0.7982, 0.74], ["O", 0.9928, 0.4803, 0.5048], ["O", 0.9623, 0.2021, 0.6602], ["O", 0.7741, 0.2265, 0.8853], ["Sc", 0.3711, 0.3924, 0.8363], ["Sc", 0.2638, 0.7597, 0.6911], ["O", 0.5681, 0.885, 0.6679], ["Sc", 0.5183, 0.5187, 0.6603], ["O", 0.7601, 0.0182, 0.5688], ["O", 0.2234, 0.6955, 0.8706], ["O", 0.4636, 0.4354, 0.5028], ["Sc", 0.5837, 0.2565, 0.8874], ["Ta", 0.6283, 0.2745, 0.6347], ["Sc", 0.8711, 0.8394, 0.6856], ["O", 0.3703, 0.3697, 0.9808], ["O", 0.6872, 0.0182, 0.9599], ["O", 0.05, 0.8033, 0.6548], ["O", 0.5593, 0.1137, 0.6222], ["O", 0.4222, 0.6064, 0.8192], ["O", 0.7163, 0.6142, 0.7946], ["O", 0.1289, 0.6315, 0.4702], ["O", 0.0193, 0.9954, 0.584], ["Ta", 0.0293, 0.752, 0.7717], ["Ta", 0.1199, 0.8601, 0.6025], ["O", 0.6904, 0.4436, 0.6555], ["O", 0.2328, 0.7448, 0.5714], ["Sc", 0.7513, 0.5998, 0.7263], ["O", 0.3392, 0.1462, 0.6839], ["O", 0.2129, 0.1927, 0.774], ["O", 0.6207, 0.6056, 0.4725], ["Ta", 0.3757, 0.8714, 0.5349], ["O", 0.774, 0.5211, 0.5649], ["Sc", 0.8935, 0.5431, 0.8215], ["Ta", 0.1224, 0.6253, 0.9119], ["Ta", 0.6069, 0.5677, 0.8427], ["Sc", 0.7377, 0.8211, 0.8116], ["O", 0.2694, 0.2088, 0.5921], ["O", 0.2602, 0.4933, 0.566], ["O", 0.5639, 0.6233, 0.7148], ["O", 0.2002, 0.3615, 0.6891], ["O", 0.3518, 0.9705, 0.8156], ["O", 0.7528, 0.4983, 0.8663], ["Sc", 0.8607, 0.8733, 0.5435], ["Ta", 0.3155, 0.269, 0.725], ["O", 0.2005, 0.3333, 0.8595], ["O", 0.9312, 0.605, 0.7506], ["O", 0.117, 0.111, 0.471], ["O", 0.9184, 0.7396, 0.8214], ["O", 0.0771, 0.497, 0.8012], ["O", 0.8022, 0.9949, 0.8301], ["Sc", 0.8721, 0.2884, 0.7103], ["O", 0.6285, 0.1268, 0.4646], ["O", 0.4744, 0.9282, 0.5858], ["O", 0.0059, 0.2401, 0.5715], ["O", 0.7816, 0.4517, 0.9564], ["O", 0.6283, 0.6308, 0.9815], ["O", 0.0484, 0.7363, 0.9511], ["O", 0.7983, 0.9758, 0.6502], ["O", 0.3803, 0.7593, 0.7475], ["Sc", 0.1645, 0.0335, 0.8104], ["O", 0.2745, 0.8218, 0.4853], ["O", 0.8172, 0.6733, 0.6673], ["O", 0.1598, 0.84, 0.8007], ["O", 0.1474, 0.145, 0.9763], ["O", 0.5457, 0.4298, 0.7918], ["O", 0.9939, 0.5396, 0.8869], ["O", 0.7911, 0.1974, 0.7652], ["Sc", 0.8731, 0.3822, 0.907], ["O", 0.2939, 0.4161, 0.7727], ["Ta", 0.0865, 0.3207, 0.8089], ["Sc", 0.0714, 0.3344, 0.6352], ["Sc", 0.3647, 0.3497, 0.5537], ["O", 0.6156, 0.7359, 0.8557], ["O", 0.7618, 0.7605, 0.503], ["Sc", 0.0775, 0.489, 0.7285], ["O", 0.7447, 0.4147, 0.7426], ["O", 0.4871, 0.8224, 0.9567], ["O", 0.5808, 0.9364, 0.7853], ["O", 0.5216, 0.2094, 0.9492], ["O", 0.2618, 0.2541, 0.5056], ["O", 0.4657, 0.3796, 0.7119], ["O", 0.0015, 0.754, 0.5666], ["Sc", 0.56, 0.8194, 0.7272], ["Sc", 0.2576, 0.1792, 0.9033], ["O", 0.1517, 0.6668, 0.7326], ["Sc", 0.1481, 0.1387, 0.5489], ["Sc", 0.4259, 0.5466, 0.7551], ["O", 0.0165, 0.3215, 0.7494], ["O", 0.5172, 0.4347, 0.8776], ["O", 0.3437, 0.6244, 0.6588], ["O", 0.4669, 0.1839, 0.7637]]}, "structure_after_r2scan": {"lattice_angstrom": [[10.88, 0.0, 0.0], [0.0, 10.88, 0.0], [0.0, 0.0, 30.152]], "sites_fractional": [["Si", 0.0077, 0.0126, 0.4499], ["Si", 0.2211, 0.2187, 0.4549], ["Si", 0.0237, 0.5232, 0.454], ["Si", 0.2203, 0.7357, 0.4466], ["Si", 0.5242, 0.0244, 0.4507], ["Si", 0.7296, 0.2311, 0.4513], ["Si", 0.5088, 0.5022, 0.4584], ["Si", 0.7175, 0.715, 0.4539], ["Si", 0.1243, 0.3723, 0.4101], ["Si", 0.3709, 0.1232, 0.4084], ["Si", 0.1145, 0.8748, 0.403], ["Si", 0.3735, 0.6195, 0.4106], ["Si", 0.6184, 0.3728, 0.4083], ["Si", 0.8716, 0.1262, 0.4061], ["Si", 0.6226, 0.8688, 0.4088], ["Si", 0.8708, 0.6201, 0.4094], ["Si", 0.9983, 0.2513, 0.3617], ["Si", 0.2493, 0.9979, 0.3609], ["Si", 0.9911, 0.7459, 0.3605], ["Si", 0.2505, 0.4967, 0.3628], ["Si", 0.4952, 0.2499, 0.3617], ["Si", 0.7492, 0.9953, 0.3619], ["Si", 0.4954, 0.7471, 0.3625], ["Si", 0.7472, 0.4955, 0.3623], ["Si", 0.125, 0.125, 0.3157], ["Si", 0.375, 0.375, 0.3157], ["Si", 0.125, 0.625, 0.3157], ["Si", 0.375, 0.875, 0.3157], ["Si", 0.625, 0.125, 0.3157], ["Si", 0.875, 0.375, 0.3157], ["Si", 0.625, 0.625, 0.3157], ["Si", 0.875, 0.875, 0.3157], ["Si", 0.0, 0.0, 0.2706], ["Si", 0.25, 0.25, 0.2706], ["Si", 0.0, 0.5, 0.2706], ["Si", 0.25, 0.75, 0.2706], ["Si", 0.5, 0.0, 0.2706], ["Si", 0.75, 0.25, 0.2706], ["Si", 0.5, 0.5, 0.2706], ["Si", 0.75, 0.75, 0.2706], ["Si", 0.125, 0.375, 0.2255], ["Si", 0.375, 0.125, 0.2255], ["Si", 0.125, 0.875, 0.2255], ["Si", 0.375, 0.625, 0.2255], ["Si", 0.625, 0.375, 0.2255], ["Si", 0.875, 0.125, 0.2255], ["Si", 0.625, 0.875, 0.2255], ["Si", 0.875, 0.625, 0.2255], ["Si", 0.0, 0.25, 0.1804], ["Si", 0.25, 0.0, 0.1804], ["Si", 0.0, 0.75, 0.1804], ["Si", 0.25, 0.5, 0.1804], ["Si", 0.5, 0.25, 0.1804], ["Si", 0.75, 0.0, 0.1804], ["Si", 0.5, 0.75, 0.1804], ["Si", 0.75, 0.5, 0.1804], ["Si", 0.125, 0.125, 0.1353], ["Si", 0.375, 0.375, 0.1353], ["Si", 0.125, 0.625, 0.1353], ["Si", 0.375, 0.875, 0.1353], ["Si", 0.625, 0.125, 0.1353], ["Si", 0.875, 0.375, 0.1353], ["Si", 0.625, 0.625, 0.1353], ["Si", 0.875, 0.875, 0.1353], ["Si", 0.0023, 0.0029, 0.088], ["Si", 0.2498, 0.2515, 0.0907], ["Si", 0.0001, 0.5007, 0.0884], ["Si", 0.2506, 0.7519, 0.087], ["Si", 0.5027, 0.9981, 0.0903], ["Si", 0.7516, 0.2498, 0.0872], ["Si", 0.4978, 0.5006, 0.0896], ["Si", 0.7564, 0.7442, 0.0919], ["Si", 0.1268, 0.3751, 0.0437], ["Si", 0.3814, 0.1312, 0.0466], ["Si", 0.1336, 0.886, 0.0399], ["Si", 0.3797, 0.6279, 0.0415], ["Si", 0.6227, 0.3783, 0.0432], ["Si", 0.8813, 0.1282, 0.0399], ["Si", 0.6336, 0.8697, 0.0492], ["Si", 0.8777, 0.627, 0.0419], ["Si", 0.0292, 0.2372, 0.9941], ["Si", 0.2473, 0.0396, 0.9962], ["Si", 0.9813, 0.7818, 0.9994], ["Si", 0.273, 0.4776, 0.9995], ["Si", 0.4783, 0.272, 0.9978], ["Si", 0.7682, 0.9752, 0.0021], ["Si", 0.5312, 0.7376, 0.9999], ["Si", 0.7258, 0.5228, 0.9988], ["O", 0.5472, 0.0348, 0.8754], ["Sc", 0.5159, 0.9911, 0.9398], ["O", 0.4639, 0.9754, 0.4976], ["Ta", 0.619, 0.287, 0.7576], ["Ta", 0.4894, 0.0596, 0.8169], ["Sc", 0.8688, 0.376, 0.5443], ["Sc", 0.3613, 0.6342, 0.5893], ["O", 0.5352, 0.5968, 0.6018], ["O", 0.4025, 0.208, 0.8587], ["O", 0.9436, 0.953, 0.4925], ["Ta", 0.6363, 0.9428, 0.6131], ["O", 0.2465, 0.9049, 0.6464], ["O", 0.6975, 0.7969, 0.5865], ["O", 0.9184, 0.3427, 0.8362], ["O", 0.0019, 0.48, 0.5943], ["Sc", 0.8768, 0.1166, 0.6063], ["Sc", 0.3466, 0.0601, 0.6239], ["Ta", 0.8212, 0.1555, 0.8279], ["O", 0.948, 0.4372, 0.6767], ["O", 0.3254, 0.032, 0.9494], ["O", 0.9909, 0.2945, 0.947], ["O", 0.628, 0.202, 0.8191], ["O", 0.2121, 0.5278, 0.9519], ["Sc", 0.8366, 0.5298, 0.6292], ["O", 0.243, 0.9872, 0.5635], ["O", 0.4535, 0.7254, 0.5367], ["O", 0.7559, 0.2686, 0.5984], ["O", 0.9983, 0.1408, 0.8161], ["O", 0.7911, 0.2938, 0.4942], ["O", 0.1668, 0.0548, 0.8724], ["Sc", 0.0867, 0.5908, 0.5507], ["O", 0.9655, 0.8779, 0.7383], ["O", 0.8742, 0.8779, 0.9842], ["Sc", 0.3189, 0.7725, 0.8165], ["Sc", 0.6391, 0.6491, 0.5499], ["O", 0.6583, 0.2265, 0.6952], ["O", 0.4771, 0.3569, 0.6119], ["O", 0.7323, 0.793, 0.7414], ["O", 0.9876, 0.4815, 0.5047], ["O", 0.9596, 0.2015, 0.6586], ["O", 0.7686, 0.2219, 0.8854], ["Sc", 0.3673, 0.3806, 0.8363], ["Sc", 0.2594, 0.7583, 0.6917], ["O", 0.5706, 0.8812, 0.6686], ["Sc", 0.5083, 0.5203, 0.6595], ["O", 0.7503, 0.0193, 0.5683], ["O", 0.2161, 0.6939, 0.8703], ["O", 0.4596, 0.4412, 0.5043], ["Sc", 0.5791, 0.2504, 0.8888], ["Ta", 0.618, 0.2758, 0.6348], ["Sc", 0.8534, 0.841, 0.6848], ["O", 0.368, 0.369, 0.9823], ["O", 0.6824, 0.017, 0.9617], ["O", 0.0258, 0.8125, 0.6523], ["O", 0.5481, 0.1146, 0.6222], ["O", 0.4229, 0.6086, 0.819], ["O", 0.7062, 0.6103, 0.7954], ["O", 0.1251, 0.6326, 0.4707], ["O", 0.0115, 0.9998, 0.5827], ["Ta", 0.0182, 0.7487, 0.7702], ["Ta", 0.1076, 0.8634, 0.6022], ["O", 0.6804, 0.4434, 0.6561], ["O", 0.2273, 0.751, 0.5732], ["Sc", 0.7427, 0.5953, 0.7266], ["O", 0.3307, 0.1429, 0.6844], ["O", 0.205, 0.1897, 0.7738], ["O", 0.6177, 0.6065, 0.4729], ["Ta", 0.3682, 0.8753, 0.5349], ["O", 0.7682, 0.5237, 0.5656], ["Sc", 0.8875, 0.5391, 0.822], ["Ta", 0.1177, 0.6239, 0.9127], ["Ta", 0.6014, 0.5642, 0.8443], ["Sc", 0.7302, 0.8155, 0.813], ["O", 0.2419, 0.2204, 0.5953], ["O", 0.2533, 0.4988, 0.5652], ["O", 0.5553, 0.6205, 0.7155], ["O", 0.1931, 0.3596, 0.6901], ["O", 0.3428, 0.9656, 0.8167], ["O", 0.7481, 0.4922, 0.8665], ["Sc", 0.8544, 0.8759, 0.5424], ["Ta", 0.3084, 0.2667, 0.7253], ["O", 0.1936, 0.3237, 0.8592], ["O", 0.9214, 0.5983, 0.7517], ["O", 0.1136, 0.1134, 0.4711], ["O", 0.911, 0.7357, 0.8211], ["O", 0.0712, 0.4926, 0.8012], ["O", 0.7949, 0.9905, 0.8304], ["Sc", 0.8668, 0.2846, 0.7089], ["O", 0.6265, 0.1262, 0.4657], ["O", 0.4624, 0.9252, 0.5886], ["O", 0.9938, 0.242, 0.5699], ["O", 0.7758, 0.4483, 0.9568], ["O", 0.6271, 0.6296, 0.9832], ["O", 0.0442, 0.735, 0.9519], ["O", 0.7878, 0.9833, 0.6497], ["O", 0.3702, 0.7577, 0.7473], ["Sc", 0.1558, 0.0292, 0.8105], ["O", 0.2649, 0.824, 0.4868], ["O", 0.8074, 0.6702, 0.6683], ["O", 0.1503, 0.8363, 0.7985], ["O", 0.1446, 0.1431, 0.978], ["O", 0.539, 0.4215, 0.7929], ["O", 0.9898, 0.536, 0.8882], ["O", 0.7839, 0.1938, 0.7653], ["Sc", 0.8697, 0.379, 0.9079], ["O", 0.2903, 0.412, 0.7738], ["Ta", 0.0789, 0.3173, 0.8088], ["Sc", 0.073, 0.3278, 0.6318], ["Sc", 0.3559, 0.3546, 0.5534], ["O", 0.6179, 0.7292, 0.8599], ["O", 0.7572, 0.7615, 0.503], ["Sc", 0.0667, 0.485, 0.7269], ["O", 0.7372, 0.4107, 0.7434], ["O", 0.4835, 0.8205, 0.9592], ["O", 0.5706, 0.9277, 0.7876], ["O", 0.5178, 0.2071, 0.9506], ["O", 0.259, 0.2537, 0.5064], ["O", 0.4578, 0.3763, 0.7119], ["O", 0.996, 0.7564, 0.5652], ["Sc", 0.5526, 0.8155, 0.7277], ["Sc", 0.2479, 0.1711, 0.904], ["O", 0.138, 0.6644, 0.7294], ["Sc", 0.1365, 0.1411, 0.5477], ["Sc", 0.4232, 0.5396, 0.7561], ["O", 0.0074, 0.3182, 0.7493], ["O", 0.5103, 0.4277, 0.8778], ["O", 0.3399, 0.6263, 0.658], ["O", 0.4593, 0.1808, 0.7652]]}, "definitions": "The barrier for holes is the channel's valence edge less the insulator's, and that for electrons is the insulator's conduction edge less the channel's. By our own rule, the glass's valence edge passes over one filled level for every 20 anions, which in oxides usually puts it 0.2 to 0.7 eV under the highest, and with nitrogen can put it further. Its conduction edge passes over up to as many empty levels that are spread over fewer than ten atoms.", "run_times": ["r²SCAN and HSE06 on the channel's crystal in our DFT code (8 atoms): 26 s on 16 vCPUs (Intel Xeon).", "melt, quench and vibrations of the glass with PET-MAD, 6 runs (101 atoms): 3,150 to 4,320 s each on 4 vCPUs (AMD EPYC).", "r²SCAN relaxation of the glass in our DFT code, 6 runs (101 atoms): 267 to 1,305 s each on 16 vCPUs (AMD EPYC, Intel Xeon).", "levels of the glass in our DFT code, once with HSE06 and twice with dielectric-dependent PBE0, 6 runs (101 atoms): 251 to 356 s each on 16 vCPUs (AMD EPYC).", "melt and quench of the insulator on the channel with PET-MAD, 10 runs (216 atoms): 497 to 1,253 s each on 16 vCPUs (AMD EPYC, Intel Xeon).", "r²SCAN relaxation of the stack in our DFT code, 10 runs (216 atoms): 117 to 337 s each on 16 vCPUs (AMD EPYC, Intel Xeon)."]}